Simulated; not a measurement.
{"formula": "Ba3Zn2Sb2As2", "space_group": "C2/m", "property": "Bader charges", "method": {"name": "r²SCAN+rVV10, with Bader's analysis of the density", "program": "our DFT code", "known_error": "In our tests on over 100 crystals, our DFT code's and VASP's mean charges of an element differed by 0.01 e in the median, and by about 0.3 e at most, in perchlorates, where our DFT code's match a calculation with all the electrons."}, "notes": ["Sites are numbered by element in the order of the structure's list, and are given only where an element's atoms differ by 0.05 e or more.", "A Bader charge is not an oxidation state: in a salt it's usually smaller, and in an alloy it also counts how the atoms share the space.", "Our own script averages the atoms' charges, and gives any maximum of the density on a bond between two like atoms of a non-metal or metalloid to those atoms.", "Electrons between the atoms, as in an electride, count as an atom's unless the density has a maximum there.", "The values leave out spin–orbit coupling."], "caution": "The crystal's structure or ground state is in some doubt; see the notes after the results.", "values": {"mean_charges_e": {"Ba": 1.29, "Zn": 0.37, "Sb": -1.01, "As": -1.3}, "charges_of_unlike_sites_e": {"Ba1": 1.25, "Ba2": 1.32}, "mean_basin_volumes_Å3": {"Ba": 28.6, "Zn": 17.3, "Sb": 40.4, "As": 36.4}}, "structure": {"cell": {"a": 17.066, "b": 4.557, "c": 7.674, "beta": 113.27}, "sites": [["Ba", "2a", 0, 0, 0], ["Ba", "4i", 0.1534, 0, 0.5946], ["Zn", "4i", 0.326, 0, 0.0356], ["Sb", "4i", 0.4917, 0, 0.3117], ["As", "4i", 0.2065, 0, 0.157]], "relaxed_in": "r²SCAN+rVV10", "starting_structure": "a calculated one, made by putting other elements into a structure from the Materials Project or the Crystallography Open Database and relaxing it with the learned potential PET-OMat"}, "ground_state": {"method": "r²SCAN+rVV10", "program": "our DFT code", "energy_above_hull_meV_per_atom": 44, "magnetic_order": "none"}, "notes_on_the_results": {"notes": ["The remaining notes are on the crystal's structure and ground state.", "The ground state's bands, in r²SCAN+rVV10, touch or overlap only slightly, and that functional can close a real gap."]}, "run_times": {"this_property": ["Our DFT code, r²SCAN+rVV10 single point with Bader charges (9 atoms, 384 k-points): 20 s on 16 vCPUs (AMD EPYC)."]}}